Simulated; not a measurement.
{"material": "amorphous SiO₂/largely crystalline HfO₂ with an oxide layer of 50% Lu and 50% Nd", "family": "dipole layers between amorphous silica and largely crystalline hafnia", "design": {"dopant": "Lu", "codopant": "Nd", "share": 50}, "added_cations_1e14_per_cm2": {"Lu": 3.63, "Nd": 3.63}, "method": "Learned potentials made this structure. NEP89 quenched the two films, and PET-MAD relaxed them, and then, with every mass set to 25 u, melted the middle of the stack at 5000 K, held it at 3200 K for 4.5 ps, cooled it to 1400 K in 9 ps and then to 100 K, and relaxed it. r²SCAN in our DFT code at 500 eV (PAW, Γ point, dipole correction) then relaxed it for up to 12 steps, towards 0.12 eV/Å. Atoms tagged 0 stayed where the potentials put them, and those tagged 2 moved as one body. The undoped stacks' and crystalline oxides' values were calculated beforehand in our DFT code, with the same PAW files. A threshold shift is the vacuum step of a blank, which is the same stack with a layer of HfO₂, less this stack's. The learned potential is poor for open 4f shells, so it melted La in place of Nd, and only the DFT relaxation tells the two apart. There Nd is trivalent, with its 4f electrons held in the core, so their levels are left out of the gap.", "check_against_measurements": "This method missed its check: for six elements, differences between mean shifts were 0.32 V off, where 0.25 was allowed and predicting no change gives 0.44. That supports a large change's direction, and not its size. The other quantities are unchecked. No measured shift was compared for Lu. No measured shift was compared for Nd.", "limits": "There is no silicon channel, gate metal or fixed charge, and the layer was put at the interface by hand. The potentials have no explicit long-range electrostatics. PET-MAD's energies favour large dipoles more than r²SCAN's do, so it probably exaggerates differences between layers. The slab's free faces can set its gap. The melt's height is fixed by an assumed volume for each oxide, which the added thickness mostly repeats.", "note": "This is one small glass. Its step scatters from glass to glass by 0.6 to 1.2 V, depending on the layer, so only the mean of many is a prediction. A state's shares are as our DFT code divides it among the atoms, and another division would give other shares.", "caution": "Some of these results are doubtful; see the notes after them.", "zero_of_the_shifts": "The blank only adds HfO₂ to HfO₂, which should shift nothing, yet its vacuum step lies 0.26 ± 0.05 V from that of the stack with no layer, for an unknown cause. So the zero of these shifts is unsure by about that much, and those from the blank were mostly more negative than the measured ones.", "threshold_shift_of_all_cells_V": {"mean": -0.295, "standard_error": 0.064, "cells": 128, "mean_from_the_stack_with_no_layer": -0.03}, "r2SCAN": {"vacuum_step_hafnia_less_silica_eV": -0.187, "slab_gap_eV": 3.662, "highest_filled_state_shares": {"O": 0.95, "Si": 0.0, "Hf": 0.05, "Lu": 0.0, "Nd": 0.0}, "lowest_empty_state_shares": {"O": 0.58, "Si": 0.04, "Hf": 0.14, "Lu": 0.06, "Nd": 0.18}, "threshold_shift_V": -1.372, "largest_force_left_eV_per_angstrom": 0.064, "dopants": {"Lu": {"effective_coordination_number": 5.47, "oxygen_bond_angstrom": 2.232, "share_of_its_oxygens_on_Si": 0.64, "share_of_its_oxygens_on_Hf": 0.36}, "Nd": {"effective_coordination_number": 4.49, "oxygen_bond_angstrom": 2.343, "share_of_its_oxygens_on_Si": 0.47, "share_of_its_oxygens_on_Hf": 0.59}}, "Si_O_Si_bridges": 41, "oxygens_on_one_Si": 14, "O_O_bonds": 0}, "structure_from_the_learned_potentials": {"cell_angstrom": [10.5, 10.5, 29.0], "elements": "O O Si O O O O Si Si O O Si O O O Si O O Si Si Si O O Si O O O Si O O Si Si O O O O O Si Si O O O Si Si O O Si O O Si O O O O O O O O O Si O Si Si O O O O Si Si O O Si O Hf O Hf O Hf Hf O O Hf Hf O O O O Hf O O O O O O O Hf O Hf O Hf O Hf O O Hf O O Hf O O O Hf O Hf O O O O O Hf O O O Hf O O O O Hf Hf O Hf Hf Hf O O O Hf O O O O O Hf Lu O O O O Nd Nd Lu Nd O O O O Nd O O O Lu Lu O", "tags": "01110100010100111001001000001100110001001010111011101010000110101111011111221112112122221122211211111212211122222222111112111212122112122221122211111111111111111111", "positions_angstrom": [[2.293, 9.936, 7.044], [7.574, 0.655, 10.184], [6.356, 6.768, 12.152], [3.358, 5.778, 10.568], [10.026, 10.475, 7.25], [7.152, 5.34, 12.406], [7.614, 9.796, 5.941], [3.198, 8.731, 6.45], [0.568, 2.601, 8.517], [2.828, 0.685, 11.526], [9.346, 1.275, 5.153], [4.034, 10.013, 11.397], [1.461, 1.271, 8.525], [9.196, 4.045, 5.284], [4.742, 10.029, 12.837], [6.658, 5.804, 9.559], [5.274, 0.868, 15.026], [6.15, 9.936, 8.096], [1.002, 10.329, 7.944], [5.45, 0.889, 13.451], [3.392, 6.002, 7.326], [3.493, 7.612, 7.603], [3.383, 8.526, 11.257], [0.441, 7.893, 5.65], [5.853, 1.203, 6.135], [0.282, 7.858, 7.291], [1.754, 5.787, 7.393], [6.083, 5.442, 6.592], [8.132, 5.264, 9.969], [5.026, 0.059, 10.265], [0.398, 6.431, 8.102], [9.341, 2.633, 6.073], [6.27, 7.048, 10.525], [3.615, 3.113, 10.5], [2.081, 8.043, 5.378], [0.166, 2.857, 6.975], [4.703, 9.292, 5.968], [4.124, 4.502, 9.852], [6.062, 10.117, 6.48], [10.09, 9.16, 5.068], [2.001, 3.129, 12.534], [6.029, 2.026, 8.595], [1.874, 6.996, 15.404], [9.2, 10.286, 5.844], [0.79, 9.429, 9.324], [1.094, 3.866, 9.364], [10.249, 8.382, 10.048], [9.614, 5.577, 7.506], [9.578, 0.873, 11.796], [3.234, 2.317, 11.872], [9.682, 2.14, 9.372], [6.267, 6.156, 8.035], [4.784, 6.616, 12.617], [4.55, 5.86, 6.125], [9.798, 4.845, 12.038], [10.116, 6.56, 5.138], [7.469, 5.895, 5.818], [5.995, 3.833, 6.596], [8.076, 2.392, 7.053], [6.211, 0.549, 9.274], [7.067, 7.99, 12.838], [9.087, 5.544, 5.929], [8.796, 1.728, 10.621], [3.85, 4.76, 8.296], [10.35, 8.532, 11.679], [1.63, 8.546, 14.795], [8.7, 8.612, 9.855], [3.406, 6.924, 11.798], [6.465, 2.39, 7.078], [8.104, 2.992, 11.402], [0.366, 6.816, 9.678], [8.329, 4.625, 11.483], [6.035, 3.11, 16.594], [8.015, 0.953, 19.799], [4.681, 0.604, 21.922], [8.173, 1.866, 23.501], [6.524, 4.733, 20.18], [1.068, 0.46, 19.839], [4.773, 3.932, 19.5], [6.419, 3.017, 23.93], [6.329, 2.024, 19.946], [4.378, 1.636, 16.626], [9.919, 4.451, 22.399], [8.723, 2.284, 18.256], [4.68, 5.854, 21.916], [9.926, 0.575, 23.875], [1.17, 0.609, 21.917], [4.675, 7.113, 23.498], [0.398, 4.134, 17.199], [7.65, 7.573, 19.113], [9.929, 8.266, 23.928], [8.177, 8.582, 22.115], [4.678, 8.58, 22.109], [6.394, 9.908, 20.203], [2.011, 6.594, 12.462], [4.674, 1.866, 23.501], [8.034, 10.063, 18.133], [6.114, 8.744, 18.315], [0.474, 0.797, 14.868], [8.056, 9.578, 15.813], [1.513, 2.054, 18.842], [1.171, 1.866, 23.5], [2.94, 10.189, 20.22], [1.17, 3.333, 22.108], [1.172, 7.117, 23.495], [4.396, 5.194, 18.051], [3.417, 3.268, 15.801], [7.998, 3.045, 16.603], [6.43, 0.575, 23.873], [4.673, 3.328, 22.106], [2.923, 5.824, 23.86], [9.926, 9.703, 22.401], [8.169, 5.859, 21.918], [2.922, 4.447, 22.396], [8.171, 3.332, 22.11], [1.165, 5.857, 21.915], [10.086, 6.764, 18.878], [1.602, 7.233, 17.019], [9.585, 8.484, 16.545], [1.175, 9.949, 16.226], [3.068, 4.547, 20.254], [2.923, 8.264, 23.926], [4.471, 7.858, 18.825], [8.2, 5.697, 19.633], [6.589, 8.393, 16.383], [6.424, 5.824, 23.874], [9.834, 9.694, 20.306], [6.423, 8.265, 23.932], [4.756, 0.658, 19.78], [6.429, 9.699, 22.404], [8.181, 0.608, 21.919], [10.427, 3.186, 18.945], [9.458, 8.645, 18.659], [6.422, 4.45, 22.4], [0.669, 9.823, 18.172], [9.921, 3.018, 23.928], [2.923, 0.574, 23.868], [8.175, 7.114, 23.502], [2.922, 3.015, 23.926], [5.195, 0.044, 17.9], [9.894, 1.683, 20.259], [1.176, 8.583, 22.104], [9.92, 5.825, 23.87], [2.926, 9.699, 22.401], [8.854, 1.48, 13.891], [5.706, 4.571, 10.06], [0.714, 5.902, 15.015], [9.773, 4.537, 20.241], [9.131, 3.352, 14.984], [2.717, 6.666, 19.172], [1.234, 3.515, 15.067], [8.177, 9.435, 11.862], [4.927, 5.112, 15.895], [8.235, 4.974, 17.64], [2.771, 0.435, 16.446], [6.984, 0.854, 12.985], [4.564, 2.14, 12.795], [1.006, 9.902, 12.873], [8.947, 9.744, 13.984], [3.314, 6.372, 15.164], [8.013, 1.088, 15.826], [1.176, 4.922, 11.246], [10.047, 6.065, 16.843], [4.114, 2.244, 18.65]]}, "structure_after_r2SCAN": {"cell_angstrom": [10.5, 10.5, 29.0], "elements": "O O Si O O O O Si Si O O Si O O O Si O O Si Si Si O O Si O O O Si O O Si Si O O O O O Si Si O O O Si Si O O Si O O Si O O O O O O O O O Si O Si Si O O O O Si Si O O Si O Hf O Hf O Hf Hf O O Hf Hf O O O O Hf O O O O O O O Hf O Hf O Hf O Hf O O Hf O O Hf O O O Hf O Hf O O O O O Hf O O O Hf O O O O Hf Hf O Hf Hf Hf O O O Hf O O O O O Hf Lu O O O O Nd Nd Lu Nd O O O O Nd O O O Lu Lu O", "tags": "01110100010100111001001000001100110001001010111011101010000110101111011111221112112122221122211211111212211122222222111112111212122112122221122211111111111111111111", "positions_angstrom": [[2.293, 9.936, 7.044], [7.597, 0.68, 10.157], [6.443, 6.799, 12.128], [3.459, 5.869, 10.504], [10.026, 10.475, 7.25], [7.246, 5.376, 12.379], [7.614, 9.796, 5.941], [3.198, 8.731, 6.45], [0.568, 2.601, 8.517], [2.871, 0.742, 11.578], [9.346, 1.275, 5.153], [4.084, 10.06, 11.448], [1.461, 1.271, 8.525], [9.196, 4.045, 5.284], [4.843, 10.125, 12.856], [6.702, 5.815, 9.548], [5.463, 1.097, 14.965], [6.15, 9.936, 8.096], [1.002, 10.329, 7.944], [5.574, 1.005, 13.394], [3.392, 6.002, 7.326], [3.493, 7.612, 7.603], [3.465, 8.564, 11.309], [0.441, 7.893, 5.65], [5.853, 1.203, 6.135], [0.282, 7.858, 7.291], [1.754, 5.787, 7.393], [6.083, 5.442, 6.592], [8.181, 5.269, 9.926], [5.035, 0.092, 10.271], [0.398, 6.431, 8.102], [9.341, 2.633, 6.073], [6.347, 7.071, 10.505], [3.615, 3.173, 10.488], [2.081, 8.043, 5.378], [0.166, 2.857, 6.975], [4.703, 9.292, 5.968], [4.172, 4.542, 9.843], [6.062, 10.117, 6.48], [10.09, 9.16, 5.068], [2.06, 3.191, 12.541], [6.029, 2.026, 8.595], [2.086, 7.324, 15.202], [9.2, 10.286, 5.844], [0.826, 9.426, 9.316], [1.108, 3.863, 9.345], [10.293, 8.398, 10.084], [9.614, 5.577, 7.506], [9.675, 0.954, 11.696], [3.29, 2.379, 11.874], [9.651, 2.182, 9.301], [6.267, 6.156, 8.035], [4.88, 6.604, 12.581], [4.55, 5.86, 6.125], [9.875, 4.879, 11.98], [10.116, 6.56, 5.138], [7.469, 5.895, 5.818], [5.995, 3.833, 6.596], [8.076, 2.392, 7.053], [6.218, 0.554, 9.273], [7.146, 8.012, 12.84], [9.087, 5.544, 5.929], [8.808, 1.761, 10.569], [3.85, 4.76, 8.296], [10.426, 8.575, 11.698], [1.789, 8.846, 14.556], [8.744, 8.635, 9.886], [3.491, 6.953, 11.794], [6.465, 2.39, 7.078], [8.168, 3.027, 11.399], [0.385, 6.823, 9.677], [8.402, 4.661, 11.444], [6.243, 3.448, 16.381], [8.264, 1.373, 19.636], [4.917, 1.092, 21.76], [8.409, 2.353, 23.339], [6.738, 5.189, 20.014], [1.307, 0.873, 19.671], [4.994, 4.382, 19.338], [6.655, 3.504, 23.768], [6.592, 2.467, 19.756], [4.555, 1.96, 16.506], [10.155, 4.939, 22.236], [8.96, 2.668, 18.078], [4.916, 6.341, 21.754], [10.162, 1.063, 23.713], [1.406, 1.097, 21.755], [4.911, 7.601, 23.336], [0.579, 4.513, 17.046], [7.885, 7.99, 19.009], [10.164, 8.754, 23.766], [8.412, 9.069, 21.953], [4.914, 9.068, 21.947], [6.637, 10.356, 20.046], [2.114, 6.544, 12.44], [4.91, 2.353, 23.339], [8.28, 10.452, 17.963], [6.298, 9.128, 18.24], [0.62, 1.048, 14.758], [8.242, 9.938, 15.784], [1.729, 2.444, 18.638], [1.406, 2.354, 23.338], [3.18, 10.669, 20.069], [1.406, 3.821, 21.946], [1.408, 7.604, 23.333], [4.58, 5.605, 17.858], [3.563, 3.571, 15.63], [8.204, 3.423, 16.438], [6.666, 1.063, 23.71], [4.909, 3.815, 21.944], [3.158, 6.312, 23.698], [10.162, 10.191, 22.239], [8.405, 6.347, 21.756], [3.157, 4.934, 22.234], [8.406, 3.82, 21.948], [1.4, 6.344, 21.753], [10.345, 7.162, 18.716], [1.839, 7.665, 16.812], [9.797, 8.808, 16.434], [1.408, 10.201, 16.096], [3.286, 5.008, 20.08], [3.159, 8.751, 23.764], [4.671, 8.264, 18.751], [8.424, 6.111, 19.484], [6.779, 8.77, 16.316], [6.66, 6.312, 23.712], [10.046, 10.146, 20.146], [6.659, 8.753, 23.769], [4.997, 1.117, 19.64], [6.665, 10.187, 22.242], [8.417, 1.096, 21.757], [10.649, 3.587, 18.804], [9.687, 9.035, 18.545], [6.658, 4.938, 22.238], [0.915, 10.172, 18.038], [10.157, 3.505, 23.766], [3.159, 1.062, 23.706], [8.411, 7.601, 23.34], [3.158, 3.503, 23.764], [5.387, 0.43, 17.78], [10.136, 2.117, 20.106], [1.411, 9.071, 21.942], [10.156, 6.313, 23.708], [3.162, 10.187, 22.239], [8.965, 1.76, 13.754], [5.755, 4.577, 10.047], [0.938, 6.192, 14.904], [10.0, 4.964, 20.078], [9.348, 3.64, 14.807], [2.901, 7.021, 18.932], [1.343, 3.805, 14.986], [8.244, 9.497, 11.898], [5.017, 5.344, 15.697], [8.441, 5.368, 17.48], [2.966, 0.749, 16.291], [7.093, 0.942, 12.887], [4.666, 2.232, 12.718], [0.962, 10.156, 12.808], [9.1, 9.979, 13.905], [3.548, 6.788, 14.966], [8.171, 1.453, 15.687], [1.253, 4.954, 11.197], [10.23, 6.468, 16.684], [4.345, 2.683, 18.5]]}, "notes_on_the_results": {"known_limit": "Where our DFT code holds a lanthanide's 4f shell in the core, it uses pslibrary's PAW files with an added f projector. That projector was set by agreement with VASP, so a repeat in VASP isn't wholly independent. "}, "run_times": ["melt and quench of 2 cells with the learned potential PET-MAD, 64 runs (164 atoms): 2,451 to 6,297 s each on 4 vCPUs (AMD EPYC, Intel Xeon).", "r²SCAN relaxation in our DFT code, 128 runs (164 atoms): 128 to 1,250 s each on 16 vCPUs (AMD EPYC, Intel Xeon).", "HSE06 single point in our DFT code, 4 runs (164 atoms): 422 to 1,020 s each on 16 vCPUs (AMD EPYC, Intel Xeon)."]}